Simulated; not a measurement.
{"formula": "Ca2Mg2CuP3", "space_group": "P6_3/mmc", "property": "Seebeck coefficient against doping and temperature", "of": {"carriers": "holes"}, "method": {"name": "Boltzmann equation at a constant relaxation time, on r²SCAN's bands with spin–orbit coupling", "program": "The DFT code and BoltzTraP2 26.3.1", "known_error": "In our tests on 18 doped crystals with gaps under 1 eV in r²SCAN, it missed 76 measured coefficients by 24 μV/K in the median, and nine in ten by under 100. Our checks add no k-points between the lines that a note describes, so a value can occasionally be off by several times what they show, above all where many bands cross near an edge, as in a supercell."}, "notes": ["Each mass is that of one parabolic band with as many holes and the same conductivity or Seebeck coefficient. Those are of the holes alone, and count the undoped crystal's own among them.", "While one sign of carrier conducts, the coefficient depends on how the relaxation time changes with energy, and not on its length. The second set of values has scattering in proportion to the density of states, which in doped crystals missed measurements by more, nearly always falling short, and sometimes had the wrong sign.", "The highest power factor is sought among the dopings of 10¹⁷ to 10²¹ per cm³ that give the coefficient the carriers' own sign, and leave the Fermi level within 0.5 eV of the gap.", "Doping only moves the Fermi level in the static crystal's bands, which is crude at 10²¹ per cm³. Phonon drag and polarons are left out, and whether the crystal can be so doped or so heated isn't calculated."], "caution": "Some of these results are doubtful; see the notes after them.", "values": {"net_doping_per_cm3": [1e+18, 1e+19, 1e+20, 1e+21], "seebeck_coefficient_microvolt_per_K": {"300 K": [486, 292, 119, 15], "600 K": [561, 371, 178, 30], "900 K": [188, 391, 213, 45]}, "seebeck_coefficient_with_scattering_by_density_of_states_microvolt_per_K": {"300 K": [421, 235, 101, 10], "600 K": [530, 339, 160, 21], "900 K": [308, 376, 196, 32]}, "seebeck_coefficient_by_axis_microvolt_per_K": {"a": {"300 K": [487, 293, 120, 15], "600 K": [563, 371, 178, 30], "900 K": [221, 393, 214, 45]}, "c": {"300 K": [null, null, null, null], "600 K": [null, null, null, null], "900 K": [null, null, null, null]}}, "conductivity_over_relaxation_time_1e18_per_ohm_m_s": {"300 K": [0.065, 0.64, 6.3, 51], "600 K": [0.063, 0.62, 6.2, 51], "900 K": [0.16, 0.62, 6.0, 50]}, "conductivity_over_relaxation_time_by_axis_1e18_per_ohm_m_s": {"a": {"300 K": [0.096, 0.95, 9.4, 77], "600 K": [0.094, 0.93, 9.2, 76], "900 K": [0.24, 0.93, 9.0, 74]}, "c": {"300 K": [null, null, null, null], "600 K": [null, null, null, null], "900 K": [null, null, null, null]}}, "undoped_seebeck_coefficient_microvolt_per_K": {"600 K": null, "900 K": 5}, "undoped_seebeck_coefficient_with_scattering_by_density_of_states_microvolt_per_K": {"600 K": 135, "900 K": 177}, "undoped_seebeck_coefficient_by_axis_microvolt_per_K": {"a": {"600 K": 38, "900 K": 45}, "c": {"600 K": null, "900 K": null}}, "undoped_conductivity_over_relaxation_time_1e18_per_ohm_m_s": {"600 K": 0.008, "900 K": 0.15}, "undoped_conductivity_over_relaxation_time_by_axis_1e18_per_ohm_m_s": {"a": {"600 K": 0.011, "900 K": 0.21}, "c": {"600 K": null, "900 K": null}}, "undoped_carriers_of_each_sign_per_cm3": {"600 K": 6.3e+16, "900 K": 1.3e+18}, "fermi_level_below_the_valence_band_top_eV": {"300 K": [-0.08, -0.01, 0.08, 0.45], "600 K": [-0.21, -0.09, 0.05, 0.45], "900 K": [-0.31, -0.18, 0.02, 0.45]}, "conductivity_mass_in_electron_masses": {"300 K": [0.43, 0.44, 0.45, 0.55], "600 K": [0.45, 0.45, 0.46, 0.56], "900 K": [0.46, 0.46, 0.47, 0.57]}, "seebeck_mass_in_electron_masses": {"300 K": [0.94, 0.96, 0.96, 0.5], "600 K": [0.89, 0.89, 0.85, 0.5], "900 K": [0.81, 0.81, 0.77, 0.51]}, "highest_power_factor_over_relaxation_time_1e10_W_per_m_K2_s": {"300 K": 9.2, "600 K": 20, "900 K": 29}, "doping_at_that_power_factor_per_cm3": {"300 K": 7e+19, "600 K": 1e+20, "900 K": 2e+20}, "seebeck_coefficient_at_that_power_factor_microvolt_per_K": {"300 K": 143, "600 K": 163, "900 K": 169}, "gap_of_these_bands_eV": 0.73}, "structure": {"cell": {"a": 4.142, "c": 21.77}, "sites": [["Ca", "4e", 0, 0, 0.1615], ["Mg", "4f", "1/3", "2/3", 0.543], ["Cu", "2c", "1/3", "2/3", 0.25], ["P", "2d", "1/3", "2/3", 0.75], ["P", "4f", "1/3", "2/3", 0.0796]], "relaxed_in": "r²SCAN", "starting_structure": "a calculated one, made by putting other elements into a structure from the Materials Project or the Crystallography Open Database and relaxing it with the learned potential PET-OMat"}, "ground_state": {"method": "r²SCAN", "program": "dft", "energy_above_hull_meV_per_atom": 15, "magnetic_order": "none"}, "notes_on_the_results": {"notes": ["The undoped crystal's own electrons and holes change the coefficient by 10 μV/K or more up to 10¹⁹ per cm³ at 900 K, and the second set's often at heavier doping and lower temperature too. Those values hang on the gap, and on giving electrons and holes the same relaxation time. r²SCAN usually makes a gap too narrow. HSE06 gives these bands a gap of 1.15 eV.", "The bands have a gap of 0.73 eV, against a gap of 0.75 eV without spin–orbit coupling.", "The sums count the calculated bands' states within 1.2 eV of the band edges, with BoltzTraP2's limit on the Fermi function's argument (fd._FD_XMAX) set to 60. For the second set, our script finds the mean squared velocity at each energy in bins of 0.005 meV, on up to eight randomly shifted k-meshes.", "BoltzTraP2 interpolated the bands from 213 k-points that symmetry leaves distinct, and misses further points near the edges by about 2 meV. The crystal's lattice planes lie up to 21.8 Å apart, so each k-point near a band edge was put on a line of 16 across the zone, at right angles to those planes. As a check, the sums were repeated with lines of half as many, and with a Fourier series that is smoother from one line to the next, each time with other random shifts. That changes the given tables of Seebeck coefficients and conductivities by 5% or less, with a coefficient's size taken as at least 86 μV/K and at most 500. Any that it changes by over 5%, or doesn't give, is null, as is an axis's coefficient wherever its conductivity is. So is any mass or power factor that rests on one, or itself changes by over 10%, or whose best doping isn't settled.", "The undoped values hang on the gap, and the coefficient above all on the assumption that electrons and holes have the same relaxation time. At 600 K they hold only for a perfect crystal, since a real one's defects can outnumber so few carriers. At 300 K so few carriers cross the gap that they aren't given.", "The values without an axis are for grains of all orientations side by side. It can conduct under 5% as well along c as it does at best, so the coefficient there is of little use, and a few carriers of the other sign can set it.", "The remaining notes are on the crystal's structure and ground state.", "At its size, the gap in r²SCAN is typically 20 to 40% too narrow, by our tests, and can be under half the real one."]}, "run_times": {"this_property": ["r²SCAN+SOC single point with band energies, 3 runs (16 atoms, 98 k-points): from 28 s (bands at 24 k-points) to 72 s (bands at 67 k-points) on 16 vCPUs (Intel Xeon), summing to 2.5 min.", "r²SCAN+SOC single point with band energies (16 atoms, 98 k-points, bands at 132 k-points): 70 s on 16 vCPUs (Intel Xeon).", "BoltzTraP2, band interpolation and Boltzmann transport, 3 runs (16 atoms, 10 bands): from 10 s (121 irreducible k-points) to 32 s (213 irreducible k-points) on 4 vCPUs (AMD EPYC), summing to 72 s.", "Together these used 63 vCPU-minutes."]}}